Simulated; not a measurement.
{"formula": "SiSe2", "space_group": "I-42d", "property": "point defect", "of": {"defect": "Se vacancy"}, "method": {"name": "DD-RSH-CAM supercell at one k-point, with the atoms held where r²SCAN+rVV10 left them after a search in PBEsol, and corrected for its size", "program": "VASP 6.6.1, with our DFT code for the band gap and the permittivities, and pydefect 0.10.1 for the correction", "known_error": "Seven anion vacancies' levels were 0.2 eV from measured ones on average."}, "notes": ["Charges from +2 to −2 were calculated, in a supercell of 48 atoms whose images lie 11.6 Å apart. There, at one mean-value k-point, away from Γ, VASP relaxed 14 defect structures with PBEsol, and then, with r²SCAN+rVV10, the best at each charge that the defect held. A relaxation stops, often at its first step in the second functional, once it is predicted to gain under 4 meV more in the first or 8 meV in the second, and that gain is counted. One that runs out of steps may have up to 50 meV left. The size correction (after Kumagai and Oba) uses a static permittivity of 7.8 to 8.6 by axis.", "Only the nearest neighbours are listed, so longer bonds may be left out.", "The remaining notes are on the crystal's structure and ground state.", "The gap in r²SCAN+rVV10 is typically 20 to 30% too narrow, by our tests."], "caution": "Some of these results are doubtful; see the notes after them.", "structure": {"cell": {"a": 5.784, "c": 9.17}, "sites": [["Si", "4a", 0, 0, 0], ["Se", "8d", 0.2334, 0.25, 0.125]], "relaxed_in": "r²SCAN+rVV10", "starting_structure": "a calculated one from the Alexandria database"}, "values": {"host_band_gap_eV": 3.69, "stable_charges": [2, 0, -1, -2], "transition_levels": [{"charges": "+2/0", "above_valence_band_eV": 0.94, "below_conduction_band_eV": 2.76}, {"charges": "0/-1", "above_valence_band_eV": 2.77, "below_conduction_band_eV": 0.93}, {"charges": "-1/-2", "above_valence_band_eV": 2.95, "below_conduction_band_eV": 0.75}]}, "ground_state": {"method": "r²SCAN+rVV10", "program": "our DFT code", "energy_above_hull_meV_per_atom": 0, "magnetic_order": "none"}, "notes_on_the_results": {"notes": ["VASP then ran DD-RSH-CAM on five of the defect's structures and on the perfect cell, with the atoms held. Those are the states that were stable in r²SCAN or might become so, and the hybrid hasn't tested any other charge. The valence-band top is the perfect cell's highest level, moved by r²SCAN's step from its k-point to the true top, and the gap of 3.7 eV is DD-RSH-CAM's by our DFT code. DD-RSH-CAM's share of exact exchange falls from 100% at short range to 17% at long range, which is the inverse of the crystal's electronic permittivity, and is half way between at 0.4 Å.", "As the Fermi level rises through the gap, the defect's charge goes from +2 to 0, then −1, then −2. (+2/0) lies 0.94 eV above the valence-band top and 2.76 eV below the conduction-band bottom. It takes more than one electron at once (negative U), and there the charge +1 lies 0.70 eV higher. (0/−1) lies 2.77 eV above the valence-band top and 0.93 eV below the conduction-band bottom. (−1/−2) lies 2.95 eV above the valence-band top and 0.75 eV below the conduction-band bottom.", "Counting from the valence-band top, the study from r²SCAN+rVV10's energies, in HSE06's gap of 3.3 eV, has (+2/0) at 0.56 eV; (0/−1) at 2.35 eV; (−1/−2) at 2.65 eV. That puts (+2/0) 2.71 eV, (0/−1) 0.93 eV and (−1/−2) 0.63 eV below HSE06's conduction-band bottom.", "At a charge of +2, one Si atom nearby moves 1.4 Å away from the site, and then has 4 Se at 2.25 to 2.59 Å, while one other Si atom moves 1.3 Å away from the site. At a charge of 0, its 2 nearest Si (at first 2.29 Å away) move about 0.35 Å inwards. At a charge of −1, with one unpaired electron and 73% of the atoms' spin on two Si and two Se, its 2 nearest Si (at first 2.29 Å away) move about 0.35 Å inwards. At a charge of −2, its 2 nearest Si (at first 2.29 Å away) move about 0.35 Å inwards.", "The charge −1 is stable by only 0.09 eV, which is within this method's error, so it may not be stable at all.", "Another form of this crystal is 4 meV per atom lower, so this one may be unstable to a distortion that this supercell can't hold."]}, "run_times": {"this_property": ["Our DFT code, r²SCAN DFPT permittivity and Born charges with their ground state (6 atoms, 5×5×5 k-mesh, further k-points of its own for the field's response): 22 s on 4 vCPUs (Intel Xeon).", "Our DFT code, RPA@r²SCAN dielectric matrix at one q-point with its ground state (6 atoms, 4 k-points, 640 empty bands, 150 eV screening cutoff): 15 s on 16 vCPUs (Intel Xeon).", "Our DFT code, DD-RSH-CAM single point (6 atoms, 75 k-points): 30 s on 16 vCPUs (Intel Xeon).", "Our DFT code, DD-RSH-CAM's screened stand-in single point with band energies (6 atoms, 75 k-points, bands at 4 k-points): 40 s on 16 vCPUs (Intel Xeon).", "Our DFT code, r²SCAN single point, 2 runs (6 atoms): 6 s (75 k-points) and 8 s (245 k-points) on 4 vCPUs (AMD EPYC).", "Our DFT code, r²SCAN single point with band energies, 3 runs (6 atoms, 75 k-points): from 7 s (bands at 17 k-points) to 12 s (bands at 60 k-points) on 4 vCPUs (AMD EPYC), summing to 27 s.", "Our DFT code, HSE06 single point with band energies (6 atoms, 75 k-points, bands at 4 k-points): 46 s on 16 vCPUs (Intel Xeon).", "Our DFT code, r²SCAN single point with band energies (6 atoms, 5×5×5 k-mesh, bands at 4 k-points): 12 s on 4 vCPUs (Intel Xeon).", "Our DFT code, r²SCAN DFPT Γ-point phonons, permittivity and Born charges with their ground state (6 atoms, 5×5×5 k-mesh, further k-points of its own for the field's response): 9 s on 16 vCPUs (AMD EPYC).", "pydefect, finite-size charge corrections, 18 runs: 2 to 4 s each on 4 vCPUs, summing to 49 s.", "Its runs, timed or not, include those on the perfect crystal, and the semilocal search for the defect's structures."]}}